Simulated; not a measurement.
{"formula": "Sr5Si6", "space_group": "Cmmm", "property": "electric field gradients and quadrupole couplings", "method": {"name": "r²SCAN", "program": "dft", "known_error": "In our tests on 74 crystals, 83 quadrupole couplings of various elements lay typically 10% from the measured ones, and within 25% four times in five, though small ones can be far off."}, "caution": "Some of these results are doubtful; see the notes after them.", "values": {"sites": null}, "structure": {"cell": {"a": 4.03, "b": 29.849, "c": 4.807}, "sites": [["Sr", "2a", 0, 0, 0], ["Sr", "4i", 0, 0.3869, 0], ["Sr", "4j", 0, 0.197, 0.5], ["Si", "4i", 0, 0.2742, 0], ["Si", "4j", 0, 0.0853, 0.5], ["Si", "4j", 0, 0.4594, 0.5]], "relaxed_in": "r²SCAN", "starting_structure": "a calculated one from the Alexandria database"}, "ground_state": {"method": "r²SCAN", "program": "dft", "energy_above_hull_meV_per_atom": 10, "magnetic_order": "none"}, "notes_on_the_results": {"notes": ["The gradients are for atoms at rest. Vzz is the tensor's principal value of largest size, in 10²¹ V/m², and η its asymmetry. C_Q is the size of eQVzz/h, for ⁸⁷Sr, which has spin 9/2 and Q = +305 mb (Stone, IAEA, INDC(NDS)-0833, 2021). A site's number counts its element's sites in the structure's order. None is given as a value, since a gradient at Sr didn't settle.", "At Sr1, Vzz = +1.06 along b and η = 0.68, so ⁸⁷Sr has C_Q = 7.84 MHz and its highest NQR line at 1.26 MHz.", "The gradient at Sr2 didn't settle, since its Vzz of about +0.21 changes by 0.10 on a coarser mesh of k-points.", "At Sr3, Vzz = −2.26 along a and η = 0.74, so ⁸⁷Sr has C_Q = 16.7 MHz and its highest NQR line at 2.65 MHz.", "Vzz at other sites: Si1 −3.43 (with η = 0.86, so of unsure sign), Si2 −3.17, Si3 −3.41.", "At another element's site that isn't called unsure, a coarser mesh of k-points may change the gradient by up to a quarter, or by 0.04 × 10²¹ V/m² where it is small."]}, "run_times": {"this_property": ["r²SCAN single point with electric field gradients, 2 runs (11 atoms): 6 s (432 k-points) and 9 s (800 k-points) on 16 vCPUs (AMD EPYC)."]}}